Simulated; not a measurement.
{"formula": "MnPd12Au3", "space_group": "P4/mmm", "property": "electric field gradients and quadrupole couplings", "method": {"name": "r²SCAN", "program": "our DFT code", "known_error": "These runs use our DFT code's usual PAW data, as the ground state did."}, "notes": ["The gradients are for atoms at rest. Vzz is the tensor's principal value of largest size. A coupling is the size of eQVzz/h, for the isotope's tabulated quadrupole moment Q (Stone, IAEA, INDC(NDS)-0833, 2021). A site's number counts its element's sites in the structure's order.", "Spin–orbit coupling is left out, which can move the gradients at and beside Au. In our tests it moved some heavy elements' by next to nothing, and Bi's in Bi₂Se₃ by over half.", "The gradients are those of the magnetic state, whose order, uneven filling of the orbitals or slight distortion can give a site a gradient or an asymmetry that the structure's symmetry forbids. Where it makes a site's atoms differ, the largest is given. An NQR line leaves out the hyperfine field of that order, which would split it.", "The remaining notes are on the crystal's structure and ground state.", "r²SCAN can give a metal moments that are too large, or that the real one lacks, and can choose the wrong order."], "caution": "Some of these results are doubtful; see the notes after them.", "structure": {"cell": {"a": 3.944, "c": 15.823}, "sites": [["Mn", "1a", 0, 0, 0], ["Pd", "1c", 0.5, 0.5, 0], ["Pd", "1d", 0.5, 0.5, 0.5], ["Pd", "2h", 0.5, 0.5, 0.2469], ["Pd", "4i", 0, 0.5, 0.1204], ["Pd", "4i", 0, 0.5, 0.3739], ["Au", "1b", 0, 0, 0.5], ["Au", "2g", 0, 0, 0.2477]], "relaxed_in": "r²SCAN", "starting_structure": "a calculated one from the Alexandria database"}, "values": {"sites": {"Mn": {"Vzz_1e21_V_per_m2": -0.4, "asymmetry": 0.0, "isotope": "55Mn", "quadrupole_coupling_size_MHz": 3.21, "highest_NQR_line_MHz": 0.963}, "Pd1": {"Vzz_1e21_V_per_m2": -1.69, "asymmetry": 0.0, "isotope": "105Pd", "quadrupole_coupling_size_MHz": 27.0, "highest_NQR_line_MHz": 8.11}, "Pd2": {"Vzz_1e21_V_per_m2": 2.57, "asymmetry": 0.0, "isotope": "105Pd", "quadrupole_coupling_size_MHz": 41.0, "highest_NQR_line_MHz": 12.3}, "Pd3": {"Vzz_1e21_V_per_m2": 2.72, "asymmetry": 0.0, "isotope": "105Pd", "quadrupole_coupling_size_MHz": 43.3, "highest_NQR_line_MHz": 13.0}, "Pd4": {"Vzz_1e21_V_per_m2": 0.57, "asymmetry": 0.96, "isotope": "105Pd", "quadrupole_coupling_size_MHz": 9.06, "highest_NQR_line_MHz": 2.41}, "Pd5": {"Vzz_1e21_V_per_m2": 2.62, "asymmetry": 0.32, "isotope": "105Pd", "quadrupole_coupling_size_MHz": 41.9, "highest_NQR_line_MHz": 12.3}, "Au1": {"Vzz_1e21_V_per_m2": -0.06, "asymmetry": 0.0, "Vzz_axis": "along c", "isotope": "197Au", "quadrupole_coupling_size_MHz": 0.818, "highest_NQR_line_MHz": 0.409}, "Au2": {"Vzz_1e21_V_per_m2": 0.7, "asymmetry": 0.0, "Vzz_axis": "along c", "isotope": "197Au", "quadrupole_coupling_size_MHz": 9.25, "highest_NQR_line_MHz": 4.63}}}, "ground_state": {"method": "r²SCAN", "program": "our DFT code", "energy_above_hull_meV_per_atom": 1, "magnetic_order": "ferromagnetic"}, "notes_on_the_results": {"notes": ["At Au1, a coarser mesh of k-points changes the gradient by 52%.", "At Au2, a coarser mesh of k-points changes the gradient by 5%.", "By Löwdin's projections in our DFT code, Au1's d orbitals hold 9.72 electrons, and dxy + dx²−y² − (dxz + dyz)/2 − dz² is 0.00, with z along the axis of Vzz; Au2's d orbitals hold 9.72 electrons, and dxy + dx²−y² − (dxz + dyz)/2 − dz² is 0.00, with z along the axis of Vzz. These counts move charge from anions to cations, so they compare only between sites with like neighbours, and to about 0.03 electron. A positive imbalance makes Vzz more positive, but uneven p orbitals, which aren't counted, often outweigh it.", "The gradient at Pd1, Pd2, Pd3, Pd4 and Pd5 is what is left of large parts that cancel. In our repeats of gradients over 0.3 × 10²¹ V/m² that passed our other checks, our DFT code's and VASP's sizes differed by over a quarter at 3 of 36 sites of Pd.", "The gradient at Au1 and Au2 is less sure than the known error says. Those of linear gold(I) were 11 to 38% too small, and those of square-planar gold(III) up to 1.9 mm/s off, most of all where the measured one is near zero.", "At Mn, Pd1, Pd2, Pd3, Pd4 and Pd5, a coarser mesh of k-points may change the gradient by up to a quarter, or by 0.04 × 10²¹ V/m² where it is small.", "Where the asymmetry is near 1, Vzz's sign and axis say little."]}, "run_times": {"this_property": ["Our DFT code, r²SCAN single point with electric field gradients (16 atoms, 768 k-points, spin-polarised): 3.3 min on 16 vCPUs (Intel Xeon).", "Our DFT code, r²SCAN single point with electric field gradients on a coarser k-mesh as a check (16 atoms, 392 k-points, spin-polarised): 3.6 min on 4 vCPUs (Intel Xeon).", "Our DFT code, r²SCAN single point (16 atoms, 1,152 k-points, spin-polarised): 3.4 min on 16 vCPUs (Intel Xeon).", "Together these used 2.0 vCPU-hours."]}}